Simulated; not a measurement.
{"formula": "Ga7Sn6", "space_group": "R-3m", "property": "optical response and colour of a metal", "method": {"name": "r²SCAN", "program": "dft", "known_error": "In our tests on 21 metals, its reflectance near 633 nm missed the measured one by 4 percentage points in the median, but by 19 to 28 in copper, TiN and AuAl₂, and in an earlier test by 38 in VN."}, "notes": ["The spectrum is that of independent particles, without local fields or spin–orbit coupling. The free electrons' damping isn't calculated, but taken as 0.1 eV. The transitions between bands are smeared by 0.1 eV, and their lifetimes, which would smooth peaks and dips, are left out.", "A reflectance is a flat surface's at normal incidence, and the colour is that of its mirror reflection in daylight. They and ε are means over polarisations. The film is free-standing and has that mean ε, and the sunlight is AM1.5G. The sphere is far smaller than the wavelength, and a value for a range is a mean over photon energy.", "The lowest plasmon is taken as the first energy at which ε₁ rises through zero with an ε₂ under 2, or under 5 if that zero is sharp. The strongest peak of energy loss can lie far higher. Over 8 eV ε₁ often grazes zero, so the plasmon can be many eV wide, and another zero could have counted. Its energy hasn't been tested against measurement.", "The remaining notes are on the crystal's structure and ground state.", "r²SCAN puts grey tin, the reference for Sn, about 0.1 eV per atom too far below white tin, the metal (against the real difference in Mehl et al., arXiv:2010.07168). So a metal's formation energy can be about 0.1 eV too high for each Sn atom, as our fit to measured intermetallics also finds, with a wide scatter. That changes its energy above the hull only where elemental Sn is a competing phase."], "caution": "The crystal's structure or ground state is in some doubt; see the notes after the results.", "structure": {"cell": {"a": 5.79, "c": 30.578}, "sites": [["Ga", "3a", 0, 0, 0], ["Ga", "18h", 0.1724, 0.8276, 0.748], ["Sn", "6c", 0, 0, 0.1717], ["Sn", "6c", 0, 0, 0.3295], ["Sn", "6c", 0, 0, 0.4478]], "relaxed_in": "r²SCAN", "starting_structure": "a calculated one from the Alexandria database"}, "values": {"unscreened_plasma_energy_of_free_electrons_eV": 7.53, "least_unscreened_plasma_energy_over_polarisations_eV": 5.89, "polarisation_of_plasmon_and_onset": "across c", "lowest_plasmon_eV": 13.4, "interband_onset_eV": null, "reflectance_percent": {"450 nm": 88, "550 nm": 87, "633 nm": 86, "650 nm": 87}, "permittivity_at_633_nm": {"ε1": -45, "ε2": 27}, "interband_ε2": {"0.5 eV": 210, "0.75 eV": 158, "1 eV": 115, "1.25 eV": 72, "1.5 eV": 45, "2 eV": 26, "3 eV": 7.9, "5 eV": 1.7}, "plasmonic_quality_−ε1/ε2_at_633_nm": 1.6, "colour_CIELAB": {"L*": 95, "a*": 0, "b*": -1, "C*": 1}, "sunlight_absorbed_by_an_opaque_piece_percent": 12, "daylight_through_a_10_nm_film_percent": 9, "width_of_hyperbolic_range_eV": 0.0, "absorption_of_a_small_sphere_in_water_um2_per_um3": {"400 to 700 nm": 3.7, "700 to 1350 nm": 0.95}, "mean_interband_ε2_from_800_to_2500_nm": 114}, "ground_state": {"method": "r²SCAN", "program": "dft", "energy_above_hull_meV_per_atom": 205, "magnetic_order": "none"}, "notes_on_the_results": {"notes": ["The free electrons' plasma energy is 7.53 eV (8.2 across c and 5.9 along c). The plasmon is given for light polarised across c, where the crystal conducts best. With the transitions between bands, the lowest plasmon lies at 13.40 eV, where that polarisation's ε₁ rises through zero and ε₂, with the free electrons' part, is 0.11.", "For light polarised across c, the ε₂ of the transitions between bands is already over 1 at 0.3 eV, the lowest energy that is looked at, so no onset is given. A clear window, in which it stays under 1 just above the plasmon, is looked for only where the plasmon lies under 5 eV.", "The absorption of a small sphere of it in water has no strong, clear peak between 0.5 and 5 eV, but rises to 40 μm² per μm³ by 5 eV. The sphere's plasmon needs ε₁ near −3.5 and a small ε₂.", "The remaining notes are on the crystal's structure and ground state.", "The crystal's relaxation moved far from the starting structure."]}, "run_times": {"this_property": ["r²SCAN single point with independent-particle optics (13 atoms, 242 k-points, 121-point k-mesh for the optics, 175 bands, k·p interpolation between the k-points): 1.8 min on 4 vCPUs (AMD EPYC)."]}}